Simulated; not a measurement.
{"formula": "YbPtIn4", "space_group": "Cmcm", "property": "optical response and colour of a metal", "method": {"name": "r²SCAN", "program": "dft", "known_error": "In our tests on 21 metals, its reflectance near 633 nm missed the measured one by 4 percentage points in the median, but by 19 to 28 in copper, TiN and AuAl₂, and in an earlier test by 38 in VN."}, "notes": ["The spectrum is that of independent particles, without local fields or spin–orbit coupling. The free electrons' damping isn't calculated, but taken as 0.1 eV. The transitions between bands are smeared by 0.1 eV, and their lifetimes, which would smooth peaks and dips, are left out.", "A reflectance is a flat surface's at normal incidence, and the colour is that of its mirror reflection in daylight. They and ε are means over polarisations. The film is free-standing and has that mean ε, and the sunlight is AM1.5G. The sphere is far smaller than the wavelength, and a value for a range is a mean over photon energy.", "Correlation, which makes the electrons of a narrow f band heavier, is left out, so the real plasma energies are probably lower. r²SCAN misplaces the f levels of Yb, so the transitions from or to them are unreliable.", "The lowest plasmon is taken as the first energy at which ε₁ rises through zero with an ε₂ under 2, or under 5 if that zero is sharp. The strongest peak of energy loss can lie far higher. Over 8 eV ε₁ often grazes zero, so the plasmon can be many eV wide, and another zero could have counted. Its energy hasn't been tested against measurement.", "The remaining notes are on the crystal's structure and ground state.", "r²SCAN binds trivalent Yb too weakly, by about 0.6 eV for each Yb atom beyond its usual error, and divalent YbCl₂ by 0.4, in our tests against measurement. It also puts Yb's filled 4f levels too high, which narrows the gap of a compound of divalent Yb or closes it."], "caution": "The crystal's structure or ground state is in some doubt; see the notes after the results.", "structure": {"cell": {"a": 4.433, "b": 16.513, "c": 7.616}, "sites": [["Yb", "4c", 0, 0.3699, 0.25], ["Pt", "4c", 0, 0.7278, 0.25], ["In", "4a", 0, 0, 0], ["In", "4c", 0, 0.5633, 0.25], ["In", "8f", 0, 0.1816, 0.0482]], "relaxed_in": "r²SCAN", "starting_structure": "a measured one from the Crystallography Open Database"}, "values": {"unscreened_plasma_energy_of_free_electrons_eV": 4.41, "least_unscreened_plasma_energy_over_polarisations_eV": 3.55, "polarisation_of_plasmon_and_onset": "along a", "lowest_plasmon_eV": 12.12, "interband_onset_eV": null, "reflectance_percent": {"450 nm": 64, "550 nm": 65, "633 nm": 63, "650 nm": 63}, "permittivity_at_633_nm": {"ε1": -5.9, "ε2": 27}, "interband_ε2": {"0.5 eV": 113, "0.75 eV": 54, "1 eV": 34, "1.25 eV": 29, "1.5 eV": 31, "2 eV": 26, "3 eV": 12, "5 eV": 4.6}, "plasmonic_quality_−ε1/ε2_at_633_nm": 0.22, "colour_CIELAB": {"L*": 84, "a*": -1, "b*": 1, "C*": 1}, "sunlight_absorbed_by_an_opaque_piece_percent": 33, "daylight_through_a_10_nm_film_percent": 17, "width_of_hyperbolic_range_eV": 0.0, "absorption_of_a_small_sphere_in_water_um2_per_um3": {"400 to 700 nm": 14, "700 to 1350 nm": 4.3}, "mean_interband_ε2_from_800_to_2500_nm": 45}, "ground_state": {"method": "r²SCAN", "program": "dft", "energy_above_hull_meV_per_atom": 13, "magnetic_order": "none"}, "notes_on_the_results": {"notes": ["The free electrons' plasma energy is 4.41 eV (5.0 along a, 3.6 along b and 4.5 along c). The plasmon is given for light polarised along a, where the crystal conducts best. With the transitions between bands, the lowest plasmon lies at 12.12 eV, where that polarisation's ε₁ rises through zero and ε₂, with the free electrons' part, is 0.60.", "For light polarised along a, the ε₂ of the transitions between bands is already over 1 at 0.3 eV, the lowest energy that is looked at, so no onset is given. A clear window, in which it stays under 1 just above the plasmon, is looked for only where the plasmon lies under 5 eV.", "At 633 nm, by axis, ε is −8.5 + 19i along a, 3.2 + 32i along b and −12 + 29i along c. Depending on the polarisation, it reflects 63% along a, 59% along b and 68% along c, a contrast of 9 points.", "The absorption of a small sphere of it in water has no strong, clear peak between 0.5 and 5 eV, but rises to 115 μm² per μm³ by 5 eV. The sphere's plasmon needs ε₁ near −3.5 and a small ε₂.", "From 1.27 eV to 2.07 eV, ε₁ is negative for one polarisation and positive for another. But to count as hyperbolic it has to be larger in size than ε₂ in both, and no such range is 0.05 eV wide. Within that stretch it comes nearest at 1.52 eV, where ε is −12 + 26i along a, 3.6 + 30i along b and −6.8 + 39i along c.", "The remaining notes are on the crystal's structure and ground state.", "Spin–orbit coupling takes the ground state's density of states at the Fermi level from 0.46 to 0.83 per eV per atom. So large a change may come from a sharp peak, and is then unreliable."]}, "run_times": {"this_property": ["r²SCAN single point with independent-particle optics (12 atoms, 240 k-points, 99 empty bands): 70 min on 4 vCPUs (AMD EPYC)."]}}